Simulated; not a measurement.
{"formula": "Y4GaTe2Se", "space_group": "P2/m", "property": "electric field gradients and quadrupole couplings", "method": {"name": "r²SCAN+rVV10", "program": "dft", "known_error": "In our tests on 74 crystals, 83 quadrupole couplings of various elements lay typically 10% from the measured ones, and within 25% four times in five, though small ones can be far off."}, "notes": ["The gradients are for atoms at rest. Vzz is the tensor's principal value of largest size. A coupling is the size of eQVzz/h, for the isotope's tabulated quadrupole moment Q (Stone, IAEA, INDC(NDS)-0833, 2021). A site's number counts its element's sites in the structure's order.", "Spin–orbit coupling is left out, which can move the gradients at and beside Te. In our tests it moved some heavy elements' by next to nothing, and Bi's in Bi₂Se₃ by over half."], "caution": "Some of these results are doubtful; see the notes after them.", "structure": {"cell": {"a": 7.306, "b": 4.199, "c": 7.436, "beta": 108.89}, "sites": [["Y", "2m", 0.2489, 0, 0.777], ["Y", "2n", 0.2334, 0.5, 0.2232], ["Ga", "1a", 0, 0, 0], ["Te", "1f", 0, 0.5, 0.5], ["Te", "1g", 0.5, 0, 0.5], ["Se", "1e", 0.5, 0.5, 0]], "relaxed_in": "r²SCAN+rVV10", "starting_structure": "a calculated one from the Alexandria database"}, "values": {"sites": {"Y1": {"Vzz_1e21_V_per_m2": -4.57, "asymmetry": 0.05}, "Y2": {"Vzz_1e21_V_per_m2": 4.27, "asymmetry": 0.1}, "Ga": {"Vzz_1e21_V_per_m2": 0.93, "asymmetry": 0.85, "Vzz_axis": "along b", "isotope": "69Ga", "quadrupole_coupling_size_MHz": 3.84, "highest_NQR_line_MHz": 2.14}, "Te1": {"Vzz_1e21_V_per_m2": 4.01, "asymmetry": 1.0}, "Te2": {"Vzz_1e21_V_per_m2": 5.48, "asymmetry": 0.4}, "Se": {"Vzz_1e21_V_per_m2": -2.27, "asymmetry": 0.34}}}, "ground_state": {"method": "r²SCAN+rVV10", "program": "dft", "energy_above_hull_meV_per_atom": 5, "magnetic_order": "none"}, "notes_on_the_results": {"notes": ["At Ga, a coarser mesh of k-points changes the gradient by 6%.", "By Löwdin's projections, Ga's p orbital along the axis of Vzz holds 0.90 electrons, and the two across it 0.96 each on average. These counts move charge from anions to cations, so they compare only between sites with like neighbours, and to about 0.03 electron. In our tests an imbalance of under 0.2 electron followed the gradient poorly.", "At Y1, Y2, Te1, Te2 and Se, a coarser mesh of k-points may change the gradient by up to a quarter, or by 0.04 × 10²¹ V/m² where it is small.", "Where the asymmetry is near 1, Vzz's sign and axis say little."]}, "run_times": {"this_property": ["r²SCAN+rVV10 single point with electric field gradients, 2 runs (8 atoms): 19 s (864 k-points) and 38 s (1,760 k-points) on 16 vCPUs (AMD EPYC).", "r²SCAN+rVV10 single point (8 atoms, 384 k-points): 16 s on 16 vCPUs (AMD EPYC).", "Together these used 19 vCPU-minutes."]}}